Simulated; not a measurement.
{"formula": "Ca2MgSi2O7", "space_group": "P-42_1m", "property": "electric field gradients and quadrupole couplings", "method": {"name": "r²SCAN", "program": "dft", "known_error": "In our tests on 74 crystals, 83 quadrupole couplings of various elements lay typically 10% from the measured ones, and within 25% four times in five, though small ones can be far off."}, "notes": ["The gradients are for atoms at rest. Vzz is the tensor's principal value of largest size. A coupling is the size of eQVzz/h, for the isotope's tabulated quadrupole moment Q (Stone, IAEA, INDC(NDS)-0833, 2021). A site's number counts its element's sites in the structure's order.", "The remaining notes are on the crystal's structure and ground state.", "The gap in r²SCAN is typically 20 to 30% too narrow, by our tests."], "values": {"sites": {"Ca": {"Vzz_1e21_V_per_m2": -2.91, "asymmetry": 0.42, "isotope": "43Ca", "quadrupole_coupling_size_MHz": 2.87, "highest_NQR_line_MHz": 0.604}, "Mg": {"Vzz_1e21_V_per_m2": 0.46, "asymmetry": 0.0, "Vzz_axis": "along c", "isotope": "25Mg", "quadrupole_coupling_size_MHz": 2.21, "highest_NQR_line_MHz": 0.663}, "Si": {"Vzz_1e21_V_per_m2": 3.81, "asymmetry": 0.75}, "O1": {"Vzz_1e21_V_per_m2": 5.96, "asymmetry": 0.32, "isotope": "17O", "quadrupole_coupling_size_MHz": 3.69, "highest_NQR_line_MHz": 1.09}, "O2": {"Vzz_1e21_V_per_m2": 3.41, "asymmetry": 0.18, "isotope": "17O", "quadrupole_coupling_size_MHz": 2.11, "highest_NQR_line_MHz": 0.628}, "O3": {"Vzz_1e21_V_per_m2": 3.73, "asymmetry": 0.35, "isotope": "17O", "quadrupole_coupling_size_MHz": 2.31, "highest_NQR_line_MHz": 0.678}}}, "structure": {"cell": {"a": 7.821, "c": 4.984}, "sites": [["Ca", "4e", 0.1682, 0.6682, 0.4956], ["Mg", "2a", 0, 0, 0], ["Si", "4e", 0.3591, 0.8591, 0.0689], ["O", "2c", 0, 0.5, 0.8143], ["O", "4e", 0.3582, 0.8582, 0.7477], ["O", "8f", 0.0819, 0.1847, 0.7812]], "relaxed_in": "r²SCAN", "starting_structure": "a calculated one from the Materials Project"}, "ground_state": {"method": "r²SCAN", "program": "dft", "energy_above_hull_meV_per_atom": 21, "magnetic_order": "none"}, "run_times": {"this_property": ["r²SCAN single point with electric field gradients (24 atoms, 128 k-points): 14 s on 4 vCPUs (AMD EPYC)."]}}